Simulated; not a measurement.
{"formula": "Ca3SiO5", "space_group": "R3m", "property": "Pockels effect", "method": {"name": "r²SCAN perturbation theory for χ⁽²⁾, the Raman tensors, the Born charges and the vibrations at Γ, in a clamped cell at 0 K and at low optical frequency", "program": "The DFT code, with our own scripts for combining those by Veithen, Gonze and Ghosez's formula", "known_error": "In our tests of χ⁽²⁾, from which the electrons' part follows, on 17 crystals with gaps over 1.5 eV in r²SCAN, a main entry was typically 15% from the one measured with infrared light and at worst 3 times it, in NaNO₂, and small entries were far rougher."}, "notes": ["The electrons' response keeps r²SCAN's own gap, which is about 3.8 eV on its k-mesh, though a mesh can miss the band edges. The electrons' part of r doesn't rest on the vibrations, and is given for its own best directions.", "The remaining notes are on the crystal's structure and ground state.", "A crystal with this formula and space group has been made, but this one began from another, predicted structure, and needn't have the same arrangement of atoms.", "The gap in r²SCAN is typically 20 to 30% too narrow, by our tests."], "values": {"largest_r_pm_per_V": null, "largest_n3r_pm_per_V": null, "largest_n3r_over_the_permittivity_along_the_field_pm_per_V": null, "largest_electrons_part_pm_per_V": 0.24, "refractive_indices_for_light_polarised": {"across c": 1.742, "along c": 1.738}}, "measured": ["Measured: refractive index 1.722 (hexagonal, at 589 nm, in the basal plane).", "Measured: refractive index 1.718 (hatrurite, at 589 nm, along c).", "Measured: refractive index 1.723 (hatrurite, at 589 nm, in the basal plane)."], "structure": {"cell": {"a": 7.098, "c": 25.669}, "sites": [["Ca", "9b", 0.1509, 0.8491, 0], ["Ca", "9b", 0.1728, 0.8272, 0.7697], ["Ca", "9b", 0.1739, 0.8261, 0.5475], ["Si", "3a", 0, 0, 0.2243], ["Si", "3a", 0, 0, 0.44], ["Si", "3a", 0, 0, 0.6598], ["O", "3a", 0, 0, 0.0568], ["O", "3a", 0, 0, 0.2891], ["O", "3a", 0, 0, 0.5028], ["O", "3a", 0, 0, 0.5968], ["O", "3a", 0, 0, 0.8099], ["O", "3a", 0, 0, 0.938], ["O", "9b", 0.1249, 0.8751, 0.6805], ["O", "9b", 0.2081, 0.7919, 0.0865], ["O", "9b", 0.2084, 0.7916, 0.8685]], "relaxed_in": "r²SCAN", "starting_structure": "a calculated one from the Materials Project"}, "ground_state": {"method": "r²SCAN", "program": "dft", "energy_above_hull_meV_per_atom": 64, "magnetic_order": "none"}, "notes_on_the_results": {"notes": ["No r is given. A vibration at Γ is imaginary, at 58i cm⁻¹, so in r²SCAN the crystal would distort, unless zero-point motion or heat holds it. The ions' response is given only at a minimum. That vibration's kinetic energy is 62% O and 37% Ca. Moving the atoms along the vibration at 58i cm⁻¹ would lower the space group to Cm, or further, depending on how its components are combined.", "The remaining notes are on the crystal's structure and ground state.", "Another structure of this formula, one from the Materials Project in space group P-1, lies 49 meV per atom below the crystal."]}, "run_times": {"this_property": ["r²SCAN DFPT Raman tensors and χ⁽²⁾ with their ground state (27 atoms, 3×3×3 k-mesh, further k-points of its own for the field's response): 70 s on 16 vCPUs (AMD EPYC).", "r²SCAN DFPT Γ-point phonons, permittivity and Born charges with their ground state (27 atoms, 25 k-points, further k-points of its own for the field's response): 39 s on 16 vCPUs (AMD EPYC).", "Together these used 29 vCPU-minutes."]}}